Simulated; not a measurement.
{"formula": "Ba2BiSb2", "space_group": "P4/mbm", "property": "optical response and colour of a metal", "method": {"name": "r²SCAN+rVV10", "program": "dft", "known_error": "In our tests on 21 metals, its reflectance near 633 nm missed the measured one by 4 percentage points in the median, but by 19 to 28 in copper, TiN and AuAl₂, and in an earlier test by 38 in VN."}, "notes": ["The spectrum is that of independent particles, without local fields or spin–orbit coupling. The free electrons' damping isn't calculated, but taken as 0.1 eV. The transitions between bands are smeared by 0.1 eV, and their lifetimes, which would smooth peaks and dips, are left out.", "A reflectance is a flat surface's at normal incidence, and the colour is that of its mirror reflection in daylight. They and ε are means over polarisations. The film is free-standing and has that mean ε, and the sunlight is AM1.5G. The sphere is far smaller than the wavelength, and a value for a range is a mean over photon energy. The dip is the lowest clear local minimum from 390 to 750 nm, and its place is only rough.", "The lowest plasmon is taken as the first energy at which ε₁ rises through zero with an ε₂ under 2, or under 5 if that zero is sharp. The strongest peak of energy loss can lie far higher. Over 8 eV ε₁ often grazes zero, so the plasmon can be many eV wide, and another zero could have counted. Its energy hasn't been tested against measurement."], "structure": {"cell": {"a": 8.479, "c": 5.059}, "sites": [["Ba", "4g", 0.1776, 0.6776, 0], ["Bi", "2b", 0, 0, 0.5], ["Sb", "4h", 0.3767, 0.8767, 0.5]], "relaxed_in": "r²SCAN+rVV10", "starting_structure": "a calculated one from the Alexandria database"}, "values": {"unscreened_plasma_energy_of_free_electrons_eV": 2.98, "least_unscreened_plasma_energy_over_polarisations_eV": 2.34, "polarisation_of_plasmon_and_onset": "across c", "lowest_plasmon_eV": 10.46, "interband_onset_eV": null, "reflectance_percent": {"450 nm": 40, "550 nm": 44, "633 nm": 46, "650 nm": 46}, "permittivity_at_633_nm": {"ε1": 4.1, "ε2": 15}, "dip_in_reflectance": {"wavelength_nm": 440, "reflectance_percent": 40}, "interband_ε2": {"0.5 eV": 18, "0.75 eV": 23, "1 eV": 30, "1.25 eV": 18, "1.5 eV": 12, "2 eV": 15, "3 eV": 11, "5 eV": 4.2}, "colour_CIELAB": {"L*": 73, "a*": 1, "b*": 4, "C*": 4}, "sunlight_absorbed_by_an_opaque_piece_percent": 53, "daylight_through_a_10_nm_film_percent": 33, "width_of_hyperbolic_range_eV": 0.0, "absorption_of_a_small_sphere_in_water_um2_per_um3": {"400 to 700 nm": 16, "700 to 1350 nm": 5.6}, "mean_interband_ε2_from_800_to_2500_nm": 21}, "ground_state": {"method": "r²SCAN+rVV10", "program": "dft", "energy_above_hull_meV_per_atom": 54, "magnetic_order": "none"}, "notes_on_the_results": {"notes": ["The free electrons' plasma energy is 2.98 eV (3.3 across c and 2.3 along c). The plasmon is given for light polarised across c, where the crystal conducts best. That polarisation's ε₁ first rises through zero at 0.59 eV, but with an ε₂ of 29 that is too damped to count as a plasmon. The lowest zero that is sharp, or has little loss, is the plasmon at 10.46 eV.", "Up to 8 eV, the mean ε₂ of the transitions between bands has local peaks of 32 at 0.9 eV and 5.6 at 6.1 eV. For light polarised across c, the ε₂ of the transitions between bands is already over 1 at 0.3 eV, the lowest energy that is looked at, so no onset is given. A clear window, in which it stays under 1 just above the plasmon, is looked for only where the plasmon lies under 5 eV.", "At 633 nm, by axis, ε is 0.49 + 17i across c and 11 + 9.7i along c. Depending on the polarisation, it reflects 51% across c and 38% along c, a contrast of 13 points.", "Between 0.5 and 5 eV, a small sphere of it in water absorbs with its most prominent peak at 0.65 eV, where its cross-section for each volume is 8.3 μm² per μm³ and ε is −3.1 + 3.3i for the polarisation that absorbs most. By 5 eV that cross-section has risen further, to 119. The sphere's plasmon needs ε₁ near −3.5 and a small ε₂.", "From 3.38 eV to 4.67 eV, ε₁ is negative for one polarisation and positive for another, and that is the widest of several such stretches. But to count as hyperbolic it has to be larger in size than ε₂ in both, and no such range is 0.05 eV wide. Within that stretch it comes nearest at 4.00 eV, where ε is −5.3 + 10i across c and 4.3 + 9.4i along c.", "The remaining notes are on the crystal's structure and ground state.", "The crystal lies 54 meV per atom above another structure of this formula, a measured one (COD 4311687) in space group Immm."]}, "run_times": {"this_property": ["r²SCAN+rVV10 single point with independent-particle optics (10 atoms, 160 k-points, 80-point k-mesh for the optics, 183 bands, k·p interpolation between the k-points): 96 s on 4 vCPUs (Intel Xeon)."]}}